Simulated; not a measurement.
{"formula": "Au5Ga4", "space_group": "I4/m", "property": "orbital make-up of the electronic states", "method": {"name": "r²SCAN, with Löwdin's projections of the states", "program": "our DFT code", "known_error": "In our tests on 61 crystals, our DFT code and VASP agreed within 0.05 eV on a centre and 1 point on a share nine times in ten, but another choice of orbitals often changes a share by 10 to 60% of itself, and typically moves a centre by 0.1 eV, or by 0.3 for an early metal's d and 0.7 for a metal's p."}, "notes": ["Our DFT code projects the states on free atoms' orbitals, made orthogonal by Löwdin's method, and our own script averages over energy, so counts and shares are approximate.", "A shell's centre is the mean energy of the middle 80% of its filled states, over all its element's atoms, and its marks are the means around their 10% and 90% points. Its count includes its share of the bonds, so a formally empty shell has one too.", "Energies are from the Fermi level, and states are counted down to −12 eV, or −17 for Ga 4s and Ga 4p. A shell may have gaps between its marks, so its centre is a mean and needn't be a level. Weight in a distant band can pull a mark far out, and the centre too.", "Densities of states are of both spins, and are converged to about 5%, except beside narrow peaks and in dips. Those at the Fermi level are averaged over about 0.1 eV, so beside a steep edge they take in its tail.", "The rest of the states lies in shells that aren't named, such as most elements' outer s, or in no orbital, as between the atoms. Most metals' empty p shells aren't projected on, so their neighbours' counts and shares take in part of that weight.", "These states are calculated without spin–orbit coupling, which would split Au 5d."], "values": {"filled_shells": {"Au 5d": {"electrons_per_atom": 9.6, "centre_eV": -5.04, "lower_mark_eV": -6.7, "upper_mark_eV": -3.4}, "Ga 4s": {"electrons_per_atom": 1.5, "centre_eV": -6.06, "lower_mark_eV": -8.9, "upper_mark_eV": -1.4}, "Ga 4p": {"electrons_per_atom": 2.0, "centre_eV": -3.62, "lower_mark_eV": -7.5, "upper_mark_eV": -0.5}}, "states_at_the_fermi_level_per_eV_per_atom": 0.32, "mean_states_per_eV_per_atom_in_ranges_from_the_fermi_level": {"−1.5 to 0 eV": 0.31, "−0.3 to 0 eV": 0.34, "0 to 0.3 eV": 0.32, "0 to 1.5 eV": 0.34}, "shares_at_the_fermi_level_percent": {"Ga 4p": 55, "Au 5d": 15, "Ga 4s": 14, "the rest": 15}, "states_at_the_fermi_level_per_eV_per_atom_of_its_element": {"Au 5d": 0.09, "Ga 4s": 0.1, "Ga 4p": 0.41}}, "structure": {"cell": {"a": 9.744, "c": 3.884}, "sites": [["Au", "2a", 0, 0, 0], ["Au", "8h", 0.289, 0.4332, 0], ["Ga", "8h", 0.0943, 0.2738, 0]], "relaxed_in": "r²SCAN", "starting_structure": "a calculated one from the Alexandria database"}, "ground_state": {"method": "r²SCAN", "program": "our DFT code", "energy_above_hull_meV_per_atom": 115, "magnetic_order": "none"}, "notes_on_the_results": {"notes": ["Within 1.5 eV of the Fermi level the density of states, per eV and atom and averaged over about 0.1 eV, is highest (0.42) at +1.35 eV. Within 1.5 eV of the Fermi level it is lowest (0.28) at −1.15 eV."]}, "run_times": {"this_property": ["Our DFT code, r²SCAN single point with density of states (9 atoms, 10×10×10 k-mesh, 18×18×18 k-mesh for the density of states): 2.6 min on 16 vCPUs (Intel Xeon)."]}}